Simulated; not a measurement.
{"material": "amorphous SiO₂/largely crystalline HfO₂ with an oxide layer of 50% La and 50% W, at 10.9×10¹⁴ cations/cm²", "family": "thinner and thicker dipole layers between amorphous silica and largely crystalline hafnia", "design": {"dopant": "W", "codopant": "La", "share": 50, "cations": 12}, "added_cations_1e14_per_cm2": {"La": 5.44, "W": 5.44}, "method": "Learned potentials made this structure. NEP89 quenched the two films, and PET-MAD relaxed them, and then, with every mass set to 25 u, melted the middle of the stack at 5000 K, held it at 3200 K for 4.5 ps, cooled it to 1400 K in 9 ps and then to 100 K, and relaxed it. r²SCAN at 500 eV (PAW, Γ point, dipole correction) then relaxed it for up to 12 steps, towards 0.12 eV/Å. Atoms tagged 0 stayed where the potentials put them, and those tagged 2 moved as one body. The undoped stacks' and crystalline oxides' values were calculated beforehand in the DFT code, with the same PAW files. A threshold shift is the vacuum step of a blank, which is the same stack with a layer of HfO₂, less this stack's. The blank's layer has as many cations as this one. What HSE06 adds to the blank is taken from a blank with eight. No cell was tested for whether bonds still join the silica to the hafnia.", "check_against_measurements": "At this dose the method failed its check. With La, Al and Y, mean shifts from the blank were 0.37 V off, where predicting no shift gives 0.29, though the three came out in the measured order. From the stack with no layer, which wasn't the check's zero, they were 0.20 V off. The measured values were interpolated or scaled from other doses, and the other elements and quantities are unchecked at this one. Measured with La alone, in other stacks: −55 mV for each 10¹⁴/cm² (Suarez-Segovia et al., IEEE Electron Device Letters), and −0.35 V from a cap of unknown dose (Sato et al., VLSI Symposium 2008). No measured shift was compared for W.", "limits": "There is no silicon channel, gate metal or fixed charge, and the layer was put at the interface by hand. The potentials have no explicit long-range electrostatics. PET-MAD's energies favour large dipoles more than r²SCAN's do, so it probably exaggerates differences between layers. The slab's free faces can set its gap. The melt's height is fixed by an assumed volume for each oxide, which the added thickness mostly repeats.", "note": "This is one small glass. Its step scatters from glass to glass by 0.6 to 1.2 V, depending on the layer, so only the mean of many is a prediction. A state's shares are as the DFT code divides it among the atoms, and another division would give other shares.", "zero_of_the_shifts": "The blank only adds HfO₂ to HfO₂, which should shift nothing, yet its vacuum step lies 0.41 ± 0.05 V from that of the stack with no layer, for an unknown cause. So the zero of these shifts is unsure by about that much, and those from the blank were mostly more negative than the measured ones.", "threshold_shift_of_all_cells_V": {"mean": -0.725, "standard_error": 0.071, "cells": 125, "mean_from_the_stack_with_no_layer": -0.318}, "r2SCAN": {"vacuum_step_hafnia_less_silica_eV": -1.224, "slab_gap_eV": 3.118, "highest_filled_state_shares": {"O": 0.92, "Si": 0.0, "Hf": 0.06, "W": 0.0, "La": 0.02}, "lowest_empty_state_shares": {"O": 0.38, "Si": 0.0, "Hf": 0.03, "W": 0.57, "La": 0.02}, "threshold_shift_V": -1.054, "largest_force_left_eV_per_angstrom": 0.416, "dopants": {"La": {"effective_coordination_number": 5.99, "oxygen_bond_angstrom": 2.463, "share_of_its_oxygens_on_Si": 0.26, "share_of_its_oxygens_on_Hf": 0.44}, "W": {"effective_coordination_number": 4.39, "oxygen_bond_angstrom": 1.816, "share_of_its_oxygens_on_Si": 0.08, "share_of_its_oxygens_on_Hf": 0.54}}, "Si_O_Si_bridges": 43, "oxygens_on_one_Si": 10, "O_O_bonds": 0}, "structure_from_the_learned_potentials": {"cell_angstrom": [10.5, 10.5, 32.0], "elements": "O O O Si O O Si O O Si Si Si O O Si Si O Si O Si O Si Si Si O O Si O Si O O O Si Si O O Si O O Si O O Si O O O O O O O O O O Si O Si Si O O Si O O O O O O O O Si O O O O Hf Hf O O O O O O O O Hf Hf O O Hf O O O Hf O O O O Hf Hf O O O O Hf O Hf O O O Hf O Hf Hf O O O O O Hf Hf Hf O O O Hf Hf O O Hf O Hf O O O Hf O Hf O O O O Hf O Hf O O W W O W O O La O O O O O W O W O O O O O O La O La O O O O O O O O La O W O La La", "tags": "011011110011110001000010000011011101011110111101000011001110011110001010212112212221211212111111112222111222212212111221122122111222221121122211111111111111111111111111111111111111111", "positions_angstrom": [[9.99, 1.163, 5.424], [6.692, 1.243, 10.916], [4.646, 9.0, 13.327], [6.334, 0.602, 7.214], [10.159, 8.441, 9.408], [7.81, 5.093, 12.661], [7.926, 3.871, 13.707], [2.568, 0.531, 11.826], [8.33, 4.993, 7.917], [7.31, 4.896, 9.181], [0.428, 1.77, 9.296], [4.55, 8.7, 9.953], [8.288, 9.72, 10.909], [0.38, 2.936, 10.436], [10.016, 8.405, 7.805], [2.273, 7.023, 7.034], [2.165, 5.665, 6.136], [7.404, 6.416, 11.871], [5.89, 4.426, 8.5], [10.462, 2.546, 6.213], [2.137, 4.033, 8.205], [7.879, 7.685, 5.991], [3.084, 6.192, 15.143], [8.198, 4.75, 6.3], [9.816, 9.944, 7.304], [5.176, 10.099, 6.662], [4.969, 8.501, 6.884], [7.59, 0.715, 6.196], [6.965, 2.78, 11.327], [6.011, 7.0, 12.534], [8.616, 7.689, 7.428], [3.489, 7.502, 16.04], [1.122, 3.969, 11.45], [9.927, 9.577, 10.574], [2.608, 6.528, 8.559], [7.689, 3.598, 10.13], [9.007, 10.452, 5.979], [9.998, 2.67, 17.545], [3.879, 4.695, 10.076], [7.007, 10.37, 10.163], [4.091, 1.98, 10.21], [3.49, 7.952, 6.44], [4.465, 7.542, 12.645], [7.242, 6.136, 10.247], [10.056, 0.56, 9.913], [5.51, 3.459, 11.712], [8.546, 9.016, 5.227], [8.971, 3.967, 14.872], [6.987, 0.029, 8.579], [0.841, 7.789, 7.083], [8.214, 6.169, 5.457], [1.482, 3.083, 5.852], [3.954, 7.661, 11.074], [4.031, 3.377, 11.015], [6.249, 7.796, 6.146], [5.566, 3.624, 7.101], [2.519, 5.147, 9.336], [8.474, 7.523, 12.304], [1.915, 1.198, 9.191], [2.477, 4.132, 6.621], [10.492, 2.224, 7.796], [7.901, 2.605, 12.654], [5.893, 9.301, 10.693], [3.562, 9.906, 9.66], [3.498, 6.575, 13.525], [5.664, 2.043, 7.414], [4.088, 3.887, 6.473], [4.992, 8.235, 8.473], [2.993, 0.771, 10.311], [6.736, 4.058, 6.053], [1.396, 5.314, 10.493], [9.41, 3.754, 5.87], [3.558, 0.37, 24.759], [8.722, 0.116, 22.723], [2.145, 5.627, 25.244], [8.153, 7.017, 20.764], [2.328, 9.144, 23.074], [8.766, 2.128, 26.724], [8.768, 9.124, 26.725], [7.543, 5.626, 22.98], [1.03, 0.378, 24.959], [6.281, 3.879, 24.959], [0.708, 9.128, 26.771], [6.26, 2.297, 21.687], [10.062, 0.377, 26.351], [0.957, 8.905, 14.604], [2.735, 7.574, 20.829], [2.146, 9.127, 25.244], [10.393, 0.623, 21.789], [8.767, 5.629, 26.726], [7.616, 3.74, 21.019], [9.035, 3.98, 22.615], [7.585, 9.001, 23.044], [10.027, 9.509, 19.817], [2.899, 5.702, 23.155], [4.882, 2.126, 23.102], [3.74, 7.596, 22.662], [9.533, 7.664, 19.261], [8.809, 7.372, 24.767], [3.516, 9.125, 26.717], [8.81, 0.372, 24.768], [0.708, 2.128, 26.772], [0.883, 9.375, 21.376], [1.678, 3.844, 17.001], [3.671, 3.9, 17.619], [6.282, 0.38, 24.959], [3.557, 3.874, 24.761], [1.029, 3.877, 24.956], [4.81, 7.377, 26.346], [2.038, 4.71, 20.983], [7.398, 9.128, 25.252], [2.144, 2.128, 25.244], [0.508, 6.157, 18.772], [5.956, 2.127, 26.772], [10.149, 5.573, 22.917], [4.811, 9.354, 22.505], [2.475, 0.173, 20.924], [4.809, 0.376, 26.344], [10.062, 3.876, 26.35], [3.372, 1.109, 19.326], [10.19, 3.183, 21.315], [1.031, 7.376, 24.958], [6.283, 7.379, 24.961], [3.418, 3.831, 22.641], [4.81, 3.877, 26.345], [5.956, 5.627, 26.773], [7.571, 8.445, 18.605], [6.555, 5.561, 21.071], [5.402, 2.87, 16.883], [7.396, 2.128, 25.251], [3.515, 2.125, 26.714], [3.516, 5.628, 26.716], [0.709, 5.626, 26.771], [10.062, 7.376, 26.35], [7.566, 0.657, 21.039], [9.128, 7.203, 22.624], [3.559, 7.373, 24.759], [7.783, 2.114, 23.135], [2.341, 2.18, 23.076], [8.807, 3.876, 24.768], [7.397, 5.628, 25.253], [5.956, 9.129, 26.772], [3.64, 0.498, 22.618], [0.268, 7.328, 20.954], [10.105, 8.473, 17.268], [9.942, 8.653, 15.52], [1.912, 6.138, 19.983], [0.292, 4.58, 12.642], [6.824, 6.908, 17.847], [3.874, 4.965, 15.832], [1.239, 1.118, 18.75], [6.046, 9.265, 20.504], [3.769, 3.04, 19.444], [2.26, 8.82, 18.163], [6.294, 0.904, 14.77], [5.141, 4.161, 21.621], [6.6, 6.924, 16.13], [5.459, 2.402, 15.15], [0.231, 9.091, 11.846], [3.784, 8.838, 17.346], [4.572, 10.165, 18.611], [3.081, 1.895, 17.313], [9.457, 7.057, 14.917], [8.582, 6.22, 17.881], [3.862, 2.203, 14.445], [5.305, 7.029, 21.517], [9.615, 1.681, 19.86], [2.633, 3.416, 11.881], [7.058, 9.332, 13.271], [6.233, 5.566, 18.99], [1.475, 6.051, 15.037], [8.63, 9.732, 14.99], [3.822, 10.088, 16.064], [4.893, 0.992, 20.846], [3.115, 5.66, 18.735], [5.094, 7.772, 18.218], [6.4, 3.755, 14.386], [2.7, 0.061, 14.003], [10.094, 8.962, 22.882], [1.158, 2.015, 17.134], [0.968, 1.048, 15.67], [10.187, 5.093, 16.427], [0.381, 6.883, 12.801]]}, "structure_after_r2SCAN": {"cell_angstrom": [10.5, 10.5, 32.0], "elements": "O O O Si O O Si O O Si Si Si O O Si Si O Si O Si O Si Si Si O O Si O Si O O O Si Si O O Si O O Si O O Si O O O O O O O O O O Si O Si Si O O Si O O O O O O O O Si O O O O Hf Hf O O O O O O O O Hf Hf O O Hf O O O Hf O O O O Hf Hf O O O O Hf O Hf O O O Hf O Hf Hf O O O O O Hf Hf Hf O O O Hf Hf O O Hf O Hf O O O Hf O Hf O O O O Hf O Hf O O W W O W O O La O O O O O W O W O O O O O O La O La O O O O O O O O La O W O La La", "tags": "011011110011110001000010000011011101011110111101000011001110011110001010212112212221211212111111112222111222212212111221122122111222221121122211111111111111111111111111111111111111111", "positions_angstrom": [[9.99, 1.163, 5.424], [6.612, 1.238, 10.85], [4.52, 8.974, 13.218], [6.334, 0.602, 7.214], [10.172, 8.409, 9.402], [7.812, 5.148, 12.584], [7.885, 3.89, 13.584], [2.498, 0.623, 11.588], [8.33, 4.993, 7.917], [7.31, 4.896, 9.181], [0.535, 1.745, 9.237], [4.609, 8.758, 9.93], [8.37, 9.8, 10.851], [0.523, 2.877, 10.402], [10.016, 8.405, 7.805], [2.273, 7.023, 7.034], [2.165, 5.665, 6.136], [7.262, 6.447, 11.821], [5.89, 4.426, 8.5], [10.462, 2.546, 6.213], [2.137, 4.033, 8.205], [7.879, 7.685, 5.991], [2.914, 6.309, 14.997], [8.198, 4.75, 6.3], [9.816, 9.944, 7.304], [5.176, 10.099, 6.662], [4.969, 8.501, 6.884], [7.59, 0.715, 6.196], [6.947, 2.755, 11.251], [5.805, 6.841, 12.473], [8.616, 7.689, 7.428], [3.241, 7.664, 15.869], [1.149, 3.952, 11.436], [9.966, 9.574, 10.549], [2.608, 6.528, 8.559], [7.71, 3.59, 10.091], [9.007, 10.452, 5.979], [9.79, 2.724, 17.191], [3.88, 4.806, 10.092], [7.029, 10.343, 10.18], [4.078, 2.148, 10.101], [3.49, 7.952, 6.44], [4.322, 7.536, 12.513], [7.194, 6.154, 10.204], [10.241, 0.518, 9.886], [5.534, 3.501, 11.667], [8.546, 9.016, 5.227], [8.916, 3.985, 14.753], [6.987, 0.029, 8.579], [0.841, 7.789, 7.083], [8.214, 6.169, 5.457], [1.482, 3.083, 5.852], [3.85, 7.74, 10.956], [4.048, 3.475, 11.004], [6.249, 7.796, 6.146], [5.566, 3.624, 7.101], [2.506, 5.159, 9.332], [8.248, 7.613, 12.289], [2.016, 1.204, 8.95], [2.477, 4.132, 6.621], [10.492, 2.224, 7.796], [7.897, 2.624, 12.563], [5.979, 9.205, 10.702], [3.806, 10.075, 9.575], [3.282, 6.629, 13.374], [5.664, 2.043, 7.414], [4.088, 3.887, 6.473], [4.992, 8.235, 8.473], [3.069, 0.882, 10.125], [6.736, 4.058, 6.053], [1.367, 5.308, 10.477], [9.41, 3.754, 5.87], [3.272, 0.441, 24.356], [8.478, 0.218, 22.33], [1.859, 5.698, 24.841], [7.848, 7.128, 20.385], [2.032, 9.194, 22.677], [8.48, 2.199, 26.321], [8.482, 9.195, 26.322], [7.267, 5.703, 22.555], [0.744, 0.448, 24.556], [5.995, 3.949, 24.556], [0.422, 9.199, 26.368], [5.974, 2.374, 21.285], [9.776, 0.447, 25.948], [1.069, 8.874, 14.407], [2.451, 7.572, 20.427], [1.86, 9.198, 24.841], [10.15, 0.728, 21.414], [8.481, 5.699, 26.323], [7.335, 3.811, 20.59], [8.735, 4.065, 22.219], [7.297, 9.102, 22.589], [9.703, 9.599, 19.485], [2.627, 5.759, 22.759], [4.62, 2.206, 22.716], [3.447, 7.64, 22.268], [9.29, 7.744, 18.933], [8.523, 7.442, 24.364], [3.23, 9.196, 26.314], [8.524, 0.443, 24.365], [0.422, 2.199, 26.369], [0.598, 9.478, 21.026], [1.512, 3.818, 16.662], [3.476, 3.866, 17.328], [5.996, 0.45, 24.556], [3.27, 3.945, 24.358], [0.742, 3.948, 24.553], [4.523, 7.448, 25.943], [1.757, 4.67, 20.666], [7.112, 9.199, 24.849], [1.858, 2.199, 24.84], [0.18, 6.088, 18.54], [5.67, 2.198, 26.369], [9.864, 5.65, 22.526], [4.525, 9.386, 22.196], [2.251, 0.154, 20.535], [4.523, 0.447, 25.941], [9.776, 3.947, 25.947], [3.175, 1.026, 18.931], [9.894, 3.274, 20.934], [0.745, 7.447, 24.555], [5.997, 7.449, 24.558], [3.148, 3.877, 22.235], [4.523, 3.948, 25.942], [5.67, 5.697, 26.37], [7.359, 8.588, 18.245], [6.279, 5.628, 20.626], [5.249, 2.859, 16.711], [7.11, 2.199, 24.848], [3.228, 2.196, 26.311], [3.23, 5.699, 26.313], [0.423, 5.697, 26.368], [9.776, 7.447, 25.947], [7.34, 0.758, 20.652], [8.858, 7.285, 22.241], [3.272, 7.444, 24.356], [7.497, 2.206, 22.736], [2.079, 2.223, 22.674], [8.521, 3.946, 24.365], [7.111, 5.699, 24.85], [5.67, 9.2, 26.369], [3.385, 0.554, 22.228], [-0.015, 7.433, 20.612], [10.206, 8.462, 17.116], [10.067, 8.805, 15.375], [1.64, 6.099, 19.666], [0.25, 4.518, 12.596], [6.606, 7.132, 17.431], [3.747, 5.11, 15.68], [0.984, 1.244, 18.478], [5.911, 9.289, 20.303], [3.481, 2.984, 19.134], [2.255, 9.555, 17.741], [6.424, 0.91, 14.711], [4.872, 4.234, 21.212], [6.407, 7.478, 15.689], [5.478, 2.356, 14.993], [0.254, 9.042, 11.82], [3.78, 9.1, 16.99], [4.668, 10.304, 18.237], [2.877, 1.852, 16.947], [9.354, 7.29, 14.758], [8.328, 6.412, 17.432], [3.946, 2.168, 14.164], [5.028, 7.071, 21.151], [9.299, 1.798, 19.465], [2.677, 3.494, 11.903], [6.888, 9.032, 13.732], [6.062, 5.714, 18.542], [1.314, 6.115, 14.908], [8.779, 9.941, 14.935], [4.123, 10.189, 15.627], [4.651, 0.991, 20.512], [2.834, 5.641, 18.424], [4.883, 7.849, 17.943], [6.371, 3.783, 14.295], [2.594, 0.127, 13.721], [9.806, 9.062, 22.533], [0.934, 2.013, 16.83], [0.768, 0.93, 15.433], [10.066, 5.18, 16.22], [0.251, 6.846, 12.671]]}, "run_times": ["melt and quench of 2 cells with the learned potential PET-MAD, 64 runs (183 atoms): 2,870 to 6,989 s each on 4 vCPUs (AMD EPYC, Intel Xeon).", "r²SCAN relaxation, 127 runs (183 atoms): 169 to 1,057 s each on 16 vCPUs (AMD EPYC, Intel Xeon).", "HSE06 single point, 3 runs (183 atoms): 567 to 1,254 s each on 16 vCPUs (AMD EPYC, Intel Xeon)."]}